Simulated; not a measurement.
{"subject": "Diffusion of one Ag adatom on Si(111), with one Cl on each top Si atom", "series": ["Adatoms on Si(111), with one Cl on each top Si atom, in which the adatom changes"], "substrate": "The cell has Cl₉H₉Si₅₄ and one adatom, in 11.53 × 11.53 Å at 120°, and is 26.1 Å high. The slab was cut from the bulk crystal, with 3 bilayers and an H-capped back. The lowest bilayer and its H are held. Its lattice constants are r²SCAN+rVV10's. The clean slab was relaxed in each semilocal method, also from one random shake, which found nothing lower by over 0.02 eV.", "method": {"r²SCAN+rVV10": "Plane-wave PAW in our DFT code, with a cutoff of 510 eV (the middle of a smooth one), 2 × 2 k-points centred on Γ, Gaussian smearing of 0.01 eV extrapolated to zero, and a dipole correction. Spin is collinear, with a free moment. Each site and saddle is converged to 0.03 eV/Å on DFT's own forces, and each saddle's DFT curvature along its path is negative or nearly zero, unless a doubt says otherwise. Forces had an SCF tolerance of 1e-6 eV an atom, which is looser than the default. Each energy had the default, and the program's search for lower electronic states.", "rev-vdW-DF2": "Converged in the same way in the same cell, with a cutoff of 510 eV. Its points began at r²SCAN+rVV10's, and it had no search of its own for other sites or paths.", "PBEsol": "Converged in the same way in the same cell, with a cutoff of 510 eV. Its points began at r²SCAN+rVV10's, and it had no search of its own for other sites or paths.", "HSE06+D3(BJ)": "Single points on r²SCAN+rVV10's structures, at 510 eV, with the search for lower electronic states. D3 has its published weights, under which its coefficients can jump along a path, so the barriers are HSE06's without it. Only each route's highest saddle was repeated.", "search": "The learned potential PET-MAD-S v1.6.0, corrected to this case's 13 r²SCAN+rVV10 points, proposed the structures. From 8 unlike places it found 2 sites and traced 2 paths between sites. Exchange with the surface's atoms isn't covered. Every energy here is DFT's, but which sites a saddle joins, and the stability of each point in other directions, rest on that corrected potential. Two uncorrected potentials also relaxed starts on and between the surface's caps. DFT tried 2 proposals of theirs, which gave no site under the lowest until then. Routes that stop at a minimum beneath the surface weren't sought.", "left_out": "The energies have no zero-point or thermal part, and no spin–orbit coupling. The cell is neutral, and the surface has no defects but those named."}, "known_errors": ["Against 87 measured barriers on flat faces, mostly of metals, r²SCAN+rVV10's median error is 26% (0.08 eV), more often too high than too low, which misses our mark of 20%. Between cases that share an adatom or a substrate and differ by over 0.1 eV, it has the right order in 169 of 186 pairs, with a mean error of 47% of the mean difference. The measurements have errors too, and those of different laboratories sometimes differ severalfold. Only 9 of them aren't on metals (Ge(001), Si(001), TiO2(110), graphene), and there the median error is 31% (0.09 eV), or 26% in PBEsol.", "Against 26 measured adsorption energies of metal atoms, nearly all on metals, r²SCAN+rVV10's median error is 26% (0.53 eV; always guessing the measured median gives 15%), and it binds too strongly in 21. That misses our mark of 10%.", "A harder search from other starts, begun on another potential, was made for 19 random cases of this sort (4 slower ones, on the less symmetric faces above all, had not ended, and may do worse). It changed 1 of 18 barriers by over 0.03 eV (+0.12 eV), and 3 more had a value in only one of the searches. Rearranged structures are only met by chance, and it met one over 0.1 eV below the usual search's lowest in 4 of those cases. In one its lowest site was 0.1 eV (3%) lower.", "Thicker or wider slabs of this sort weren't tried with an adatom."], "meanings": "An adsorption energy is from the clean slab and the free atom, and is negative where the atom binds. A barrier for hopping is the highest saddle on the lowest route that was found from the adatom's lowest site to a copy of it, less that site's energy. A structure counts as rearranged, and not as a site, if an atom of the slab has left its place, or if the adatom lies over 2 Å below where it would touch the slab from above (by covalent radii). The capping Cl isn't counted in that height, so a site may lie between the caps or under them. At a site no such Cl has come off the slab.", "doubts": ["Some of these results are doubtful; see the notes after them."], "energies_eV": {"barrier for hopping, in the easiest direction": {"r²SCAN+rVV10": 0.136, "rev-vdW-DF2": 0.114, "PBEsol": 0.132, "HSE06": 0.145}, "adsorption energy": {"r²SCAN+rVV10": -1.087, "rev-vdW-DF2": -0.779, "PBEsol": -1.268, "HSE06+D3(BJ)": -0.98}}, "agreement_between_methods": ["The barrier for hopping spans 0.031 eV among these 4 methods, or 24% of their mean size.", "The adsorption energy spans 0.489 eV among these 4 methods, or 48% of their mean size.", "They agree on the sign of each energy that more than one of them gives."], "second_code": "r²SCAN+rVV10 single points in VASP, on our DFT code's structures in that functional, at 600 eV and with its own PAW datasets, put the barrier for hopping in the easiest direction at 0.142 eV. That is +0.006 eV (+4%) from our DFT code's, and VASP's largest force on a free atom is 0.04 eV/Å.", "rates_per_second": {"about": "At 25, 100, 250 and 400 °C, for crossing one copy of that saddle from the site that its barrier counts from, by transition-state theory with no tunnelling or recrossing. Every method takes r²SCAN+rVV10's prefactors, which treat the adatom alone, on a held slab, as a quantum harmonic oscillator. The prefactors haven't been checked against measurements, and an error of 0.1 eV in a barrier changes a rate 49-fold at 25 °C and 5.6-fold at 400 °C.", "hopping, in the easiest direction": {"prefactor": "1.7e12, 1.7e12, 1.8e12, 1.8e12 (from vibrations of 1.4, 3.3 and 3.3 THz at the site, and 1.6 and 5.3 THz across the saddle)", "note": "The barrier is under 3 kT from 250 °C in rev-vdW-DF2 and PBEsol, and from 400 °C in r²SCAN+rVV10 and HSE06. The motion is then no longer by separate hops, and the rate is only a scale.", "r²SCAN+rVV10": "8.8e9, 2.5e10, 8.6e10, 1.7e11", "rev-vdW-DF2": "2.1e10, 5.0e10, 1.4e11, 2.5e11", "PBEsol": "1.0e10, 2.9e10, 9.4e10, 1.8e11", "HSE06": "6.2e9, 1.9e10, 7.0e10, 1.4e11", "fastest_over_slowest": "3.3, 2.6, 2, 1.7"}}, "routes_in_r²SCAN+rVV10": {"barrier for hopping, in the easiest direction": "Routes of this height span the whole plane. On the corrected potential one of them has 2 moves, of 2.2 and 2.2 Å, and advances by (3.8, 0.0) Å."}, "sites_and_saddles_in_r²SCAN+rVV10": {"lowest site": {"nearest_neighbours_A": "3 Cl at 2.50", "height_over_the_clean_slab's_outermost_atom_A": 0.22, "most_displaced_atom_of_the_slab": "Cl, by 0.27 Å", "adatom's_Hirshfeld_moment_muB": 0.02, "cell's_moment_muB": 1.0, "highest_filled_and_lowest_empty_level_at_the_sampled_k_points_from_the_vacuum_eV": {"HSE06+D3(BJ)": [-4.03, -3.89]}, "atoms_around_the_adatom_A": "Ag 0.00 0.00 0.00; Cl 2.15 1.24 -0.25; Cl -2.15 1.24 -0.25; Cl 0.00 -2.48 -0.25; Si 1.96 1.13 -2.40; Si 0.00 -2.26 -2.40; Si -1.96 1.13 -2.40; Si 1.93 -1.12 -3.06; Si 0.00 2.23 -3.06; Si -1.93 -1.12 -3.06"}, "saddle of the hop": {"energy_over_the_lowest_site_eV": 0.136, "nearest_neighbours_A": "2 Cl at 2.39", "height_over_the_clean_slab's_outermost_atom_A": 0.33, "most_displaced_atom_of_the_slab": "Cl, by 0.44 Å", "adatom's_Hirshfeld_moment_muB": 0.0, "cell's_moment_muB": 0.5, "highest_filled_and_lowest_empty_level_at_the_sampled_k_points_from_the_vacuum_eV": {"HSE06+D3(BJ)": [-3.98, -3.88]}, "adatom's_rough_share_of_the_motion_along_the_path": 0.91, "atoms_around_the_adatom_A": "Ag 0.00 0.00 0.00; Cl 1.05 2.12 -0.38; Cl -1.31 -1.97 -0.37; Cl 2.65 -1.53 -0.33; Si 0.88 1.80 -2.53; Si -1.12 -1.67 -2.53; Si 0.82 -0.48 -3.14; Cl -2.83 1.63 -0.35; Si 2.75 -1.59 -2.43; Si -2.96 1.71 -2.44"}, "other site 1": {"energy_over_the_lowest_site_eV": 0.053, "nearest_neighbours_A": "3 Cl at 2.51", "height_over_the_clean_slab's_outermost_atom_A": 0.37, "most_displaced_atom_of_the_slab": "Cl, by 0.27 Å", "adatom's_Hirshfeld_moment_muB": 0.02, "cell's_moment_muB": 1.0, "atoms_around_the_adatom_A": "Ag 0.00 0.00 0.00; Cl 0.00 2.48 -0.38; Cl 2.15 -1.25 -0.38; Cl -2.15 -1.24 -0.38; Si 0.00 0.00 -3.14; Si 0.00 2.27 -2.53; Si 1.97 -1.14 -2.53; Si -1.97 -1.14 -2.53"}}, "clean_surface": {"band_edges_on_a_Γ_centred_3x3_mesh_from_the_vacuum_eV": {"r²SCAN+rVV10": [-5.93, -4.74], "HSE06+D3(BJ)": [-6.26, -4.64]}, "the_same_at_the_k_points_of_the_adatom's_runs,_which_can_miss_the_edges": {"r²SCAN+rVV10": [-5.93, -4.74], "HSE06+D3(BJ)": [-6.26, -4.64]}}, "free_atom": {"moment_muB": {"r²SCAN+rVV10": 1.0, "rev-vdW-DF2": 1.0, "PBEsol": 1.0, "HSE06+D3(BJ)": 1.0}}, "notes_on_the_results": {"doubts": ["In r²SCAN+rVV10 the saddle of the hop and other site 1 have partly filled or nearly touching levels, so the energy and moment there may depend on the cell and the k-mesh, and no polaron was sought.", "For the lowest site and saddle of the hop, the program warned in HSE06+D3(BJ) that the gap may close between the k-points."]}, "run_times": ["r²SCAN+rVV10 relaxation of a clean slab in our DFT code (72 atoms): 63 s on 16 vCPUs (AMD EPYC).", "search for sites and paths on the learned potential PET-MAD-S v1.6.0 (73 atoms): 129 s on 8 vCPUs (Intel Xeon).", "r²SCAN+rVV10 single points that steer the search in our DFT code, 5 runs (73 atoms): 34 to 111 s each on 16 vCPUs (AMD EPYC, Intel Xeon).", "search for sites and paths on the learned potential PET-MAD-S v1.6.0, corrected to the DFT points so far, 3 runs (73 atoms): 107 to 184 s each on 8 vCPUs (AMD EPYC, Intel Xeon).", "r²SCAN+rVV10 points that settle a minimum, and its search for lower states, in our DFT code, 4 runs (73 atoms): 162 to 277 s each on 16 vCPUs (AMD EPYC, Intel Xeon).", "r²SCAN+rVV10 points that settle a saddle, and its search for lower states, in our DFT code (73 atoms): 208 s on 16 vCPUs (Intel Xeon).", "search for sites between the caps, on the learned potential PET-MAD-S v1.6.0 (73 atoms): 49 s on 16 vCPUs (Intel Xeon).", "search for sites between the caps, on the learned potential PET-OMat-S v1.0.0 (73 atoms): 45 s on 16 vCPUs (Intel Xeon).", "r²SCAN+rVV10 single point of a clean slab, with the search for lower states, in our DFT code (72 atoms): 93 s on 16 vCPUs (AMD EPYC).", "r²SCAN+rVV10 states of a free atom in our DFT code (1 atoms): 31 s on 8 vCPUs (AMD EPYC).", "r²SCAN+rVV10 single point of a clean slab, for its band edges, in our DFT code (72 atoms): 9 s on one H200.", "r²SCAN+rVV10 single points for the adatom's vibrations in our DFT code, 2 runs (73 atoms): 61 to 650 s each on 16 vCPUs (AMD EPYC, Intel Xeon).", "rev-vdW-DF2 relaxation of a clean slab in our DFT code, 2 runs (72 atoms): 29 to 135 s each on 16 vCPUs (AMD EPYC).", "rev-vdW-DF2 single point of a clean slab, with the search for lower states, in our DFT code (72 atoms): 70 s on 16 vCPUs (AMD EPYC).", "rev-vdW-DF2 states of a free atom in our DFT code (1 atoms): 23 s on 8 vCPUs (AMD EPYC).", "rev-vdW-DF2 points that settle a minimum, and its search for lower states, in our DFT code, 2 runs (73 atoms): 85 to 95 s each on 16 vCPUs (AMD EPYC).", "rev-vdW-DF2 points that settle a saddle, and its search for lower states, in our DFT code (73 atoms): 174 s on 16 vCPUs (AMD EPYC).", "PBEsol relaxation of a clean slab in our DFT code, 2 runs (72 atoms): 15 to 85 s each on 16 vCPUs (AMD EPYC).", "PBEsol single point of a clean slab, with the search for lower states, in our DFT code (72 atoms): 77 s on 16 vCPUs (AMD EPYC).", "PBEsol states of a free atom in our DFT code (1 atoms): 12 s on 8 vCPUs (AMD EPYC).", "PBEsol points that settle a minimum, and its search for lower states, in our DFT code, 2 runs (73 atoms): 132 to 167 s each on 16 vCPUs (Intel Xeon).", "PBEsol points that settle a saddle, and its search for lower states, in our DFT code (73 atoms): 151 s on 16 vCPUs (AMD EPYC).", "HSE06+D3(BJ) single point of a clean slab, with the search for lower states, in our DFT code (72 atoms): 25 s on one H200.", "HSE06+D3(BJ) states of a free atom in our DFT code (1 atoms): 24 s on 8 vCPUs (AMD EPYC).", "HSE06+D3(BJ) single point of a clean slab, for its band edges, in our DFT code (72 atoms): 11 s on one H200.", "HSE06+D3(BJ) single points, with the search for lower states, in our DFT code (73 atoms): 983 s on 32 vCPUs (AMD EPYC 9755)."]}